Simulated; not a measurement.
{"formula": "TaV5C6", "space_group": "C2/m", "property": "magnetic ground state among collinear orders", "method": {"name": "r²SCAN", "program": "dft", "known_error": "On metals of V to Ni other than oxides and halides in our tests, it told rightly whether a magnet has a net moment or is an antiferromagnet in 82 of 96, made strong magnets' net moments 14% too large on average, and gave moments to 13 of 22 that have no magnetic order. Its competing phases and elements may have used any of our builds. Put on one zero, their energies agreed within 0.13 meV per atom in nine of ten, but about one magnetic run in fifty ended in another state."}, "notes": ["The moments are spins alone, and a site's is that within a sphere whose radius is about 0.4 of its atom's shortest bond.", "A label such as V1 counts that element's sites, in the structure's order.", "The values with spin–orbit coupling rest on a further run, with no atom moved and the spins started along c. All the others leave it out.", "Plain r²SCAN's moments in the antiferromagnetic metals that we tested were about right where the measured ones are large, but 1 to 2 μB too high where those are about 2 μB or less. Plain r²SCAN also gives moments, small or large, to many metals that have no magnetic order."], "caution": "Some of these results are doubtful; see the notes after them.", "values": {"magnetic_order": "antiferromagnetic", "kind_of_order_is_decided_in_this_method": true, "net_moment_μB_per_formula_unit": 0.0, "site_moments_μB": {"V1": [0.26, -0.26], "V2": [0.32, -0.32], "V3": [0.25, -0.25]}, "with_spin_orbit": {"sizes_of_spin_moments_μB": {"V": 0.27}}, "without_it_on_the_same_k_points": {"sizes_of_spin_moments_μB": {"V": 0.27}}, "list_of_orders": [{"order": "the ground state's order (spins opposed in all of the V1–V3 pairs at 2.96 Å, half of the V3–V3 pairs at 2.96 Å, 1/4 of the V2–V3 pairs at 2.97 Å and half of the V1–V3 pairs at 2.99 Å)", "energy_meV_per_magnetic_atom": -1.6}, {"order": "spins opposed in none of the V1–V3 pairs at 2.96 Å, all of the V3–V3 pairs at 2.96 Å, half of the V2–V3 pairs at 2.97 Å and all of the V1–V3 pairs at 2.99 Å", "energy_meV_per_magnetic_atom": -0.9}, {"order": "spins opposed in none of the V1–V3 pairs at 2.96 Å, none of the V3–V3 pairs at 2.96 Å, all of the V2–V3 pairs at 2.97 Å and none of the V1–V3 pairs at 2.99 Å", "energy_meV_per_magnetic_atom": 0}]}, "structure": {"cell": {"a": 5.16, "b": 8.943, "c": 5.154, "beta": 109.47}, "sites": [["Ta", "2a", 0, 0, 0], ["V", "2d", 0, 0.5, 0.5], ["V", "4g", 0, 0.3332, 0], ["V", "4h", 0, 0.1693, 0.5], ["C", "4i", 0.2564, 0, 0.7468], ["C", "8j", 0.2447, 0.3301, 0.7441]], "relaxed_in": "r²SCAN", "starting_structure": "a calculated one from the Alexandria database"}, "ground_state": {"method": "r²SCAN", "program": "dft", "energy_above_hull_meV_per_atom": 84}, "notes_on_the_results": {"notes": ["By their coarse meshes of k-points, the list's energies can be several meV off.", "Spins are opposed in half of the V3–V3 pairs at 2.96 Å and in all of the V1–V3 pairs at 2.96 Å. The spins form alternating (1 1 −1) layers, 1.3 Å apart. DFT often gives a metal weak moments that the real one lacks, so this one's may not be real.", "This is the lowest state found from 30 collinear starts. The list's distances and energies, per V, are from rougher runs with fewer k-points, on the structure relaxed from parallel spins. With the two compared states relaxed and with the full k-points, this state lies 1.6 meV per V below the state that parallel spins led to. Some spins of a parallel start turned over by themselves, so there is no relaxed parallel state to compare with. The list leaves out the state without moments, which lies at +2.3."]}}